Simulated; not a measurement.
{"formula": "CeCuAl3", "space_group": "I4mm", "property": "surface energy and work function", "of": {"face": "(0 0 1)", "terminations": ["Ce, with Al at 0.96 Å beneath it as cut", "Cu, with 2 Al at 1.24 Å beneath it as cut"]}, "method": {"name": "r²SCAN on a slab", "program": "dft"}, "notes": ["The cut breaks 22.4 Ce–Al (3.40 Å), 22.4 Ce–Cu (3.31 Å) and 5.6 Cu–Al (2.39 Å) bonds per nm², for the two new faces together.", "The slab's two sides differ, so its energy and stress are their means, and any pair of numbers is in the order of the terminations.", "The slab is bare and stoichiometric. A learned potential (PET-OMat) chose its cut and starting positions, from which r²SCAN relaxed it, with its middle held.", "The remaining notes are on the crystal's structure and ground state.", "r²SCAN leaves the 4f electron of trivalent Ce at the Fermi level, which can make an insulator a metal. A partly filled 4f shell has several states in r²SCAN, and a calculation can end in one that is up to 0.1 eV per atom above the lowest.", "r²SCAN can give a metal moments that are too large, or that the real one lacks, and can choose the wrong order."], "caution": "Some of these results are doubtful; see the notes after them.", "values": {"mean_surface_energy_J_per_m2": null, "work_function_eV": null}, "structure": {"cell": {"a": 4.228, "c": 10.621}, "sites": [["Ce", "2a", 0, 0, 0], ["Cu", "2a", 0, 0, 0.3655], ["Al", "2a", 0, 0, 0.5907], ["Al", "4b", 0, 0.5, 0.2491]], "relaxed_in": "r²SCAN", "starting_structure": "a calculated one from the Materials Project", "slab": {"atoms": 20, "thickness_A": 10.6, "surface_cell": {"a": 4.23, "b": 8.46, "gamma": 90.0}}}, "ground_state": {"method": "r²SCAN", "program": "dft", "energy_above_hull_meV_per_atom": 0, "magnetic_order": "antiferromagnetic", "kind_of_order_is_decided_in_this_method": false}, "notes_on_the_results": {"notes": ["Those differ slightly, which adds to the error of any difference between the runs, and can by itself fail a check.", "The slab, or the cell that it's set against, may not have kept the crystal's state of spins and orbitals. So its figures are unreliable, and none is given as a value.", "The remaining notes are on the crystal's structure and ground state.", "The magnetic order is undecided, since the lowest states are too close to rank with confidence."], "on_the_method": {"known_error": "None applies, since it gives no value."}}, "run_times": {"this_property": ["The learned potential PET-OMat, first guess at the structure, which DFT may not use (10 atoms): 12 s on 4 vCPUs (AMD EPYC).", "The learned potential PET-OMat, screening and relaxations of candidate slabs, 3 runs (at most 96 atoms): from 34 s (1 face) to 99 s (12 faces) on 16 vCPUs (Intel Xeon), summing to 2.8 min.", "r²SCAN relaxation in a fixed cell (40 atoms, 25 k-points, spin-polarised, cell with vacuum, 4 steps): 5.2 min on 16 vCPUs (AMD EPYC).", "r²SCAN single point, 4 runs (spin-polarised): from 80 s (10 atoms, 1,225 k-points) to 11 min (40 atoms, 49 k-points, cell with vacuum) on 16 vCPUs (AMD EPYC), summing to 19 min.", "r²SCAN relaxation in a fixed cell, with its SCF unconverged, 4 runs (spin-polarised, cell with vacuum): from 7.0 min (20 atoms, 45 k-points) to 20 min (40 atoms, 36 k-points) on 16 vCPUs (AMD EPYC), summing to 47 min.", "r²SCAN relaxation in a fixed cell, 4 runs (spin-polarised, cell with vacuum): from 23 min (20 atoms, 45 k-points, 4 steps) to 1.8 h (40 atoms, 36 k-points, 5 steps) on 32 vCPUs (AMD EPYC), summing to 3.1 h.", "r²SCAN single point, 4 runs (spin-polarised): from 2.6 min (10 atoms, 1,183 k-points) to 63 min (20 atoms, 169 k-points, cell with vacuum) on 16 vCPUs (AMD EPYC), summing to 1.9 h.", "r²SCAN single point (40 atoms, 65 k-points, spin-polarised, cell with vacuum): 85 min on 32 vCPUs (AMD EPYC).", "r²SCAN single point, with its SCF unconverged (40 atoms, 65 k-points, spin-polarised, cell with vacuum): 25 min on 16 vCPUs (AMD EPYC).", "Together these used 200 vCPU-hours.", "These runs were for 5 cuts of its faces together."]}}